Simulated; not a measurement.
{"formula": "Ba3Al2Ge3", "space_group": "Cmcm", "property": "plasma frequency and Fermi velocity", "method": {"name": "r²SCAN", "program": "The DFT code and BoltzTraP2 26.3.1", "known_error": "In our tests on 28 metals, its plasma frequencies missed the measured ones by 13% in the median and were mostly too high, most of all in the magnets Fe and FeSn, at 1.7 and 2.6 times the measured."}, "notes": ["BoltzTraP2 interpolated the bands from 1454 irreducible k-points. The sums over the Fermi surface are at 300 K, without spin–orbit coupling. The plasma frequency is Drude's, unscreened. All electrons are taken to have one mean free path λ, which isn't calculated. Correlations that make electrons heavier are left out."], "caution": "Some of these results are doubtful; see the notes after them.", "structure": {"cell": {"a": 4.617, "b": 13.083, "c": 15.368}, "sites": [["Ba", "4c", 0, 0.1463, 0.25], ["Ba", "8f", 0, 0.4281, 0.1038], ["Al", "8f", 0, 0.265, 0.5944], ["Ge", "4c", 0, 0.8321, 0.25], ["Ge", "8f", 0, 0.154, 0.0451]], "relaxed_in": "r²SCAN", "starting_structure": "a calculated one from the Alexandria database"}, "values": {"plasma_frequency_eV": 1.38, "rms_fermi_velocity_1e5_m_per_s": 3.4, "resistivity_times_mean_free_path_1e-16_ohm_m2": 92.1, "lowest_plasma_frequency_eV": 0.94, "highest_plasma_frequency_eV": 1.94, "resistivity_times_mean_free_path_along_best_axis_1e-16_ohm_m2": 48.3, "resistivity_times_mean_free_path_along_worst_axis_1e-16_ohm_m2": 172}, "ground_state": {"method": "r²SCAN", "program": "dft", "energy_above_hull_meV_per_atom": 22, "magnetic_order": "none"}, "notes_on_the_results": {"notes": ["The plasma frequency is 1.94 eV along a, 1.01 along c and 0.94 along b, with a root mean square of 1.38. On their own k-mesh, these sums have 0.18 states per eV and atom at the Fermi level.", "The resistivity times λ is 48.3 × 10⁻¹⁶ Ω m² along a, 165 along c and 172 along b, with a harmonic mean of 92.1.", "In this method it has few carriers, whose number rests on a slight overlap of the bands, so these figures are only rough."]}, "run_times": {"this_property": ["r²SCAN single point with band energies, 9 runs (16 atoms, 96 k-points): from 12 s (bands at 40 k-points) to 1.9 min (bands at 1,454 k-points) on 16 vCPUs (AMD EPYC), summing to 6.4 min.", "BoltzTraP2, band interpolation and Boltzmann transport, 5 runs (16 atoms): from 3 s (7 bands, 40 irreducible k-points) to 18 s (8 bands, 1,454 irreducible k-points) on 4 vCPUs (AMD EPYC), summing to 33 s.", "Together these used 1.7 vCPU-hours."]}}